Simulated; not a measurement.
{"formula": "TlNpBr6", "space_group": "R-3", "property": "band gap", "method": {"name": "HSE06, without phonons or spin–orbit coupling", "program": "dft", "known_error": "We have no test on such magnets, and in our tests on four magnetic dioxides of actinides HSE06 missed the measured gap by 0.3 eV on average."}, "notes": ["The least direct gap is taken within one spin.", "Spin–orbit coupling, which is left out, may narrow this gap.", "In our tests on 202 insulators with thallium, it took 0.15 eV off the gap in the median, and up to 1.0.", "HSE06's band edges were sought on its k-mesh, at points where the ground state's bands lie at or near their edges, and where its own levels pointed to a narrower gap. So a place that symmetry doesn't fix is usually taken from those bands, and is only rough.", "HSE06 with spin–orbit coupling isn't set up here for magnets.", "Coordinates of k are in the reciprocal axes of the conventional cell.", "The remaining notes are on the crystal's structure and ground state.", "A partly filled 5f shell has several states in r²SCAN, and a calculation can end in one that is up to 0.1 eV per atom above the lowest, with another gap and another ranking of the magnetic orders.", "The ground state's moments on neptunium are the spins alone, without the orbital moments that spin–orbit coupling brings. The real moments on neptunium, and their order, may be quite different, or they may vanish.", "r²SCAN puts the filled 5f levels of neptunium too high and the empty ones too low, so the real gap may be much wider than r²SCAN's, as it was by 1.5 to 2 eV in our tests of three dioxides.", "The ground state's two gaps alone don't show whether spin–orbit coupling has inverted the bands.", "r²SCAN+rVV10 can choose the wrong magnetic order, or give one to a crystal that really has none."], "caution": "The crystal's structure or ground state is in some doubt; see the notes after the results.", "values": {"band_gap_eV": 1.24, "gap_type": "indirect", "valence_top_at": "zone-boundary point k = (0, 0, 1.5)", "conduction_bottom_at": "zone-boundary point k = (0, 0.5, 1)", "least_direct_gap_eV": 1.51, "least_direct_gap_at": "near k = (0.25, −0.11, 1.44)", "band_gap_with_spin_orbit_eV": null}, "structure": {"cell": {"a": 7.064, "c": 19.779}, "sites": [["Tl", "3a", 0, 0, 0], ["Np", "3b", 0, 0, 0.5], ["Br", "18f", -0.0011, 0.3885, 0.0883]], "relaxed_in": "r²SCAN+rVV10", "starting_structure": "a calculated one from the Alexandria database"}, "ground_state": {"method": "r²SCAN+rVV10", "program": "dft", "energy_above_hull_meV_per_atom": 60, "band_gap_eV": 0.42, "band_gap_with_spin_orbit_eV": 0.27, "magnetic_order": "ferromagnetic", "kind_of_order_is_decided_in_this_method": false}, "notes_on_the_results": {"notes": ["Both edges belong to the majority spin.", "The remaining notes are on the crystal's structure and ground state.", "The magnetic order is undecided, since the lowest states are too close to rank with confidence. The spins lie 7.1 Å or more apart and hardly couple, so they would be paramagnetic at all but the lowest temperatures.", "The gap depends on the order: in r²SCAN+rVV10 and on the same k-points, another state, with opposed spins and no net moment, has a gap that is 0.15 eV wider.", "A run with spin–orbit coupling can settle in several states, so it was started both afresh and from the saved density of a run without the coupling. The start from the density gives the values with the coupling, since it ended 142 meV per Np atom below the fresh start, which had no gap, or one under 0.05 eV. These starts can't rule out a still lower state. Each run that read the density was on the DFT code, and its time includes a repeat of the run that saved it."]}, "run_times": {"this_property": ["HSE06 single point with band energies, 2 runs (8 atoms, 3×3×3 k-mesh, bands at 4 k-points, spin-polarised): 2.5 to 4.5 min each on 16 vCPUs (Intel Xeon).", "PBEsol+U single point, 4 runs (8 atoms, 2×2×2 k-mesh, spin-polarised): 6 s to 2.8 min each on 4 vCPUs (Intel Xeon), summing to 4.0 min.", "PBEsol+U search for the lowest filling of the orbitals (8 atoms, 2×2×2 k-mesh, spin-polarised, light settings): 1.9 min on 4 vCPUs (Intel Xeon).", "Together these used 2.3 vCPU-hours."]}}